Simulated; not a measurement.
{"formula": "LaCrTaO6", "space_group": "P-31c", "property": "orbital make-up of the electronic states", "method": {"name": "r²SCAN+U (U = 1 eV on Cr), with Löwdin's projections of the states", "program": "our DFT code", "known_error": "In our tests on eleven compounds of Cr to Ni, VASP's U, which acts on other orbitals than our DFT code's, gave the d states 1 to 9 points more of the valence edge, in one made the lowest empty state another band's, and moved the d states' centre up by up to 0.4 eV and the anion's p down by up to 0.6 in the five where those were compared, while another choice of orbitals often changes a share by 10 to 60% of itself."}, "notes": ["Our DFT code projects the states on free atoms' orbitals, made orthogonal by Löwdin's method, and our own script averages over energy, so counts and shares are approximate.", "A shell's centre is the mean energy of the middle 80% of its filled states, over all its element's atoms, and its marks are the means around their 10% and 90% points. Its count includes its share of the bonds, so a formally empty shell has one too.", "What a shell has below the lowest energy that is counted, as in the 2s bands of N, O and F, is left out, so its count can be short.", "Energies are from the valence-band top, and states are counted down to −12 eV. A shell may have gaps between its marks, so its centre is a mean and needn't be a level. Weight in a distant band can pull a mark far out, and the centre too.", "The U lowers the filled states of the shell that it acts on and raises the empty ones, so these figures depend on its size.", "The shares of the highest filled and the lowest empty state are means over any states that are degenerate with them. Those within 0.3 eV can differ, since a flatter band nearby can outweigh that state.", "The rest of the states lies in shells that aren't named, such as most elements' outer s, or in no orbital, as between the atoms. Most metals' empty p shells aren't projected on, so their neighbours' counts and shares take in part of that weight.", "The d shell of La is wide enough to take in part of the neighbours' states, so its weight in the filled states can be too high.", "The f shell of La is empty in the free atom, so its count is mixed in from other states, and its weight in the filled states depends much on the projection.", "These states are calculated without spin–orbit coupling, which would split Ta 5d.", "The remaining notes are on the crystal's structure and ground state.", "r²SCAN+U can choose the wrong magnetic order, or give one to a crystal that really has none."], "caution": "The crystal's structure or ground state is in some doubt; see the notes after the results.", "values": {"filled_shells": {"La 5d": {"electrons_per_atom": 1.0, "centre_eV": -3.44, "lower_mark_eV": -5.0, "upper_mark_eV": -1.4}, "La 4f": {"electrons_per_atom": 0.2, "centre_eV": -2.32, "lower_mark_eV": -4.3, "upper_mark_eV": -0.8}, "Cr 3d": {"electrons_per_atom": 3.9, "centre_eV": -3.14, "lower_mark_eV": -5.1, "upper_mark_eV": -0.2}, "Ta 5d": {"electrons_per_atom": 2.3, "centre_eV": -4.27, "lower_mark_eV": -5.1, "upper_mark_eV": -2.1}, "O 2p": {"electrons_per_atom": 4.8, "centre_eV": -2.84, "lower_mark_eV": -4.9, "upper_mark_eV": -1.2}}, "shares_within_0.3_eV_of_the_valence_band_top_percent": {"O 2p": 49, "Cr 3d": 44, "La 5d": 1, "Ta 5d": 1, "La 4f": 1, "the rest": 4}, "shares_within_0.3_eV_of_the_conduction_band_bottom_percent": {"Cr 3d": 71, "O 2p": 21, "Ta 5d": 2, "La 5d": 2, "the rest": 4}, "shares_of_the_highest_filled_state_percent": {"O 2p": 55, "Cr 3d": 40, "La 4f": 1, "La 5d": 1, "the rest": 3}, "shares_of_the_lowest_empty_state_percent": {"Cr 3d": 79, "O 2p": 12, "La 5d": 4, "Ta 5d": 2, "the rest": 4}, "other_spins_edge_below_the_valence_band_top_eV": 0.81, "other_spins_edge_above_the_conduction_band_bottom_eV": 1.69, "top_and_bottom_have_opposite_spins": false}, "structure": {"cell": {"a": 5.148, "c": 10.386}, "sites": [["La", "2b", 0, 0, 0], ["Cr", "2c", "1/3", "2/3", 0.25], ["Ta", "2d", "2/3", "1/3", 0.25], ["O", "12i", 0.0095, 0.3772, 0.1461]], "relaxed_in": "r²SCAN+U (U = 1 eV on Cr)", "starting_structure": "a calculated one from the Open Quantum Materials Database"}, "ground_state": {"method": "r²SCAN+U", "program": "our DFT code", "energy_above_hull_meV_per_atom": 64, "magnetic_order": "ferromagnetic"}, "notes_on_the_results": {"notes": ["The remaining notes are on the crystal's structure and ground state.", "The electrons with a U may settle in several states, and this is the lowest that a search found in this cell.", "In our tests on oxides of tetravalent or pentavalent Cr, so narrow a gap in r²SCAN with a U was typically a quarter of HSE06's. So it may be several times too narrow, though the only one that we could set against measurement was too wide."]}, "run_times": {"this_property": ["Our DFT code, r²SCAN+U single point with density of states (18 atoms, 147 k-points, 1,014-point k-mesh for the density of states, spin-polarised): 36 s on 16 vCPUs (AMD EPYC)."]}}